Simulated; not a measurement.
{"formula": "CaMg3Zn8", "space_group": "R3m", "property": "electric field gradients and quadrupole couplings", "method": {"name": "r²SCAN", "program": "dft", "known_error": "In our tests on 74 crystals, 83 quadrupole couplings of various elements lay typically 10% from the measured ones, and within 25% four times in five, though small ones can be far off."}, "notes": ["The gradients are for atoms at rest. Vzz is the tensor's principal value of largest size. A coupling is the size of eQVzz/h, for the isotope's tabulated quadrupole moment Q (Stone, IAEA, INDC(NDS)-0833, 2021). A site's number counts its element's sites in the structure's order."], "caution": "Some of these results are doubtful; see the notes after them.", "values": {"sites": {"Ca": {"Vzz_1e21_V_per_m2": null}, "Mg1": {"Vzz_1e21_V_per_m2": -0.18, "asymmetry": 0.0, "isotope": "25Mg", "quadrupole_coupling_size_MHz": 0.885, "highest_NQR_line_MHz": 0.266}, "Mg2": {"Vzz_1e21_V_per_m2": null}, "Mg3": {"Vzz_1e21_V_per_m2": 0.33, "asymmetry": 0.0, "isotope": "25Mg", "quadrupole_coupling_size_MHz": 1.59, "highest_NQR_line_MHz": 0.478}, "Zn1": {"Vzz_1e21_V_per_m2": 0.17, "asymmetry": 0.0, "Vzz_axis": "along c", "isotope": "67Zn", "quadrupole_coupling_size_MHz": 0.507, "highest_NQR_line_MHz": 0.152}, "Zn2": {"Vzz_1e21_V_per_m2": -1.87, "asymmetry": 0.0, "Vzz_axis": "along c", "isotope": "67Zn", "quadrupole_coupling_size_MHz": 5.51, "highest_NQR_line_MHz": 1.65}, "Zn3": {"Vzz_1e21_V_per_m2": 1.24, "asymmetry": 0.32, "Vzz_axis": "at 59° to its shortest bond (to Zn)", "isotope": "67Zn", "quadrupole_coupling_size_MHz": 3.66, "highest_NQR_line_MHz": 1.08}, "Zn4": {"Vzz_1e21_V_per_m2": -1.37, "asymmetry": 0.77, "Vzz_axis": "at right angles to c", "isotope": "67Zn", "quadrupole_coupling_size_MHz": 4.05, "highest_NQR_line_MHz": 1.11}}}, "structure": {"cell": {"a": 5.231, "c": 25.759}, "sites": [["Ca", "3a", 0, 0, 0], ["Mg", "3a", 0, 0, 0.1257], ["Mg", "3a", 0, 0, 0.4986], ["Mg", "3a", 0, 0, 0.6215], ["Zn", "3a", 0, 0, 0.3121], ["Zn", "3a", 0, 0, 0.8123], ["Zn", "9b", 0.1654, 0.8346, 0.3978], ["Zn", "9b", 0.1674, 0.8326, 0.8935]], "relaxed_in": "r²SCAN", "starting_structure": "a calculated one from the Alexandria database"}, "ground_state": {"method": "r²SCAN", "program": "dft", "energy_above_hull_meV_per_atom": 30, "magnetic_order": "none"}, "notes_on_the_results": {"notes": ["In 10²¹ V/m², Vzz comes out as −0.14 (asymmetry 0.00) at Ca and −0.08 (asymmetry 0.00) at Mg2. That isn't given as a value, since it changes much with the k-points.", "At Zn1, a coarser mesh of k-points changes the gradient by 14%.", "At Zn3, a coarser mesh of k-points changes the gradient by 7%.", "At Zn4, a coarser mesh of k-points changes the gradient by 5%.", "At Mg1 and Mg3, a coarser mesh of k-points may change the gradient by up to a quarter, or by 0.04 × 10²¹ V/m² where it is small.", "The remaining notes are on the crystal's structure and ground state.", "Another structure of this formula, one from Alexandria in space group P3m1, lies 9 meV per atom below the crystal."]}, "run_times": {"this_property": ["r²SCAN single point with electric field gradients (12 atoms, 864 k-points): 11 s on 16 vCPUs (AMD EPYC).", "r²SCAN single point with electric field gradients (12 atoms, 500 k-points): 27 s on 4 vCPUs (AMD EPYC).", "Together these used 4.7 vCPU-minutes."]}}